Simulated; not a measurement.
{"formula": "Sn2Ge4Te7", "space_group": "R-3m", "property": "plasma frequency and Fermi velocity", "method": {"name": "r²SCAN+rVV10", "program": "The DFT code and BoltzTraP2 26.3.1", "known_error": "In our tests on 28 metals, its plasma frequencies missed the measured ones by 13% in the median and were mostly too high, most of all in the magnets Fe and FeSn, at 1.7 and 2.6 times the measured."}, "notes": ["BoltzTraP2 interpolated the bands from 3763 irreducible k-points. The sums over the Fermi surface are at 300 K, without spin–orbit coupling. The plasma frequency is Drude's, unscreened. All electrons are taken to have one mean free path λ, which isn't calculated. Correlations that make electrons heavier are left out."], "values": {"plasma_frequency_eV": 2.3, "rms_fermi_velocity_1e5_m_per_s": 3.78, "resistivity_times_mean_free_path_1e-16_ohm_m2": 37.7, "lowest_plasma_frequency_eV": 1.54, "highest_plasma_frequency_eV": 2.6, "resistivity_times_mean_free_path_along_best_axis_1e-16_ohm_m2": 29.8, "resistivity_times_mean_free_path_along_worst_axis_1e-16_ohm_m2": 80.6}, "structure": {"cell": {"a": 4.166, "c": 74.665}, "sites": [["Sn", "6c", 0, 0, 0.3068], ["Ge", "6c", 0, 0, 0.0781], ["Ge", "6c", 0, 0, 0.4608], ["Te", "3a", 0, 0, 0], ["Te", "6c", 0, 0, 0.1466], ["Te", "6c", 0, 0, 0.2354], ["Te", "6c", 0, 0, 0.3836]], "relaxed_in": "r²SCAN+rVV10", "starting_structure": "a calculated one, made by putting other elements into a structure from the Materials Project or the Crystallography Open Database and relaxing it with the learned potential PET-OMat"}, "ground_state": {"method": "r²SCAN+rVV10", "program": "dft", "energy_above_hull_meV_per_atom": 27, "magnetic_order": "none"}, "notes_on_the_results": {"notes": ["The plasma frequency is 2.60 eV in the ab plane and 1.54 along c, with a root mean square of 2.30. On their own k-mesh, these sums have 0.41 states per eV and atom at the Fermi level.", "The resistivity times λ is 29.8 × 10⁻¹⁶ Ω m² in the ab plane and 80.6 along c, with a harmonic mean of 37.7."]}, "run_times": {"this_property": ["r²SCAN+rVV10 single point with band energies, 13 runs (13 atoms, 169 k-points): from 8 s (bands at 30 k-points) to 2.1 min (bands at 1,255 k-points) on 16 vCPUs, summing to 13 min.", "BoltzTraP2, band interpolation and Boltzmann transport, 5 runs (13 atoms, 6 bands): from 4 s (30 irreducible k-points) to 14 s (1,250 irreducible k-points) on 4 vCPUs (AMD EPYC), summing to 33 s.", "BoltzTraP2, band interpolation and Boltzmann transport (13 atoms, 6 bands, 3,763 irreducible k-points): 57 s on 32 vCPUs (AMD EPYC).", "Together these used 4.0 vCPU-hours."]}}